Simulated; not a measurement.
{"material": "amorphous Si₈₂Y₁₁P₇ oxide", "family": "silicate glasses and oxynitrides", "design": {"base": "Si", "second": "P", "second_percent": 7, "third": "Y", "third_percent": 11, "fourth": null, "fourth_percent": 0, "nitrogen": 0}, "nominal_atomic_percent": {"O": 66.44, "P": 2.35, "Si": 27.52, "Y": 3.69}, "method": "One cell of this glass, which learned potentials quenched from the melt and DFT then relaxed. One cell's values scatter about the glass's. Springs kept the hot anions from pairing. So fast a quench leaves more disorder than a real glass has, and the composition may really crystallise or unmix. VASP then calculated the cells in r²SCAN+rVV10 at one k-point, without spin. A cell counts as relaxed if no force is over 0.15 eV/Å. A learned potential proposes how the ions follow a strain or a field, and directions in which it slides are pinned. That can leave one cell's modulus a fifth too high. The moduli are Voigt's averages, an upper bound. Neighbours are counted within 1.32 times the cation's usual distance to its three nearest anions, and their means are over the cations. The mean bond length averages each kind of bond's median. The formation energy is from the elements' crystals and molecules, whose runs had their own cutoff and k-meshes, with no correction. The electrons' responses are plain r²SCAN's. The spectrum is of independent electrons on a finer mesh, with the empty bands raised by HSE06's shift. Tauc's line is fitted where α is 30,000 to 200,000 per cm, and no gap is given where it ends well below the cells' lowest transitions. The index is at 633 nm, from ε∞ in a finite field, with that spectrum's dispersion.", "check_against_measurements": {"summary": "Against measurements on dense films and bulk glasses of oxides and oxynitrides, this method's mean error, and its root-mean-square error in a change, were: density 1% low and 5% (45 cases); Young's modulus 18% low and 21% (29 cases); index 1% high and 3% (34 cases); dielectric constant κ 3% low and 37% (76 cases); Tauc gap 13% low and 23% (31 cases, and 1 with no value). Over amorphous materials of all sorts, they were 1% high and 2% for 50 bond lengths, and 1% high and 13% for 53 coordination numbers. No formation energy or thermal conductivity was compared.", "properties": {"density": {"bar": "met", "least_change_taken_as_resolved": "12%"}, "Young's modulus": {"bar": "missed, with an error in a change of 21% (23% among films), against a bar of 11% and 64% for predicting no change", "least_change_taken_as_resolved": "26%"}, "refractive index": {"bar": "missed, with an error in a change of 4.1% among films, against a bar of 3.5% and 19% for predicting no change", "least_change_taken_as_resolved": "7%"}, "dielectric constant κ": {"bar": "missed, with an error in a change of 37% (45% among films), against a bar of 15% and 90% for predicting no change", "least_change_taken_as_resolved": "57%"}, "Tauc gap": {"bar": "missed, with an error in a change of 23%, against a bar of 9% and 39% for predicting no change", "least_change_taken_as_resolved": "26%"}, "mean bond length": {"bar": "missed, with an error in a change of 2.7% among films, against a bar of 2% and 22% for predicting no change", "least_change_taken_as_resolved": "4%"}, "mean coordination number": {"bar": "missed, with an error in a change of 13% (15% among films), against a bar of 10% and 69% for predicting no change", "least_change_taken_as_resolved": "17%"}}}, "atoms_in_the_cell": {"O": 65, "P": 2, "Si": 27, "Y": 4}, "density_g_per_cm3": 2.581, "youngs_modulus_gpa": 72.198, "mean_coordination": 4.212, "mean_bond_length_angstrom": 1.722, "formation_energy_ev_per_atom": -3.022, "bulk_modulus_gpa": 38.171, "shear_modulus_gpa": 30.47, "failures": [], "structure_from_the_learned_potential": {"cubic_cell_side_angstrom": 11.281, "positions_angstrom": {"O": [[5.466, 0.069, 9.841], [10.553, 1.588, 8.233], [7.557, 3.032, 0.578], [8.917, 6.148, 3.295], [9.346, 8.239, 7.867], [0.998, 11.024, 7.968], [2.664, 1.463, 10.962], [0.084, 6.04, 7.501], [6.381, 9.645, 0.313], [7.759, 0.479, 11.041], [5.797, 0.972, 7.358], [6.083, 4.467, 10.439], [0.869, 5.873, 1.062], [5.211, 0.239, 4.249], [9.569, 2.34, 10.494], [4.158, 2.206, 8.884], [4.314, 7.482, 7.433], [9.714, 9.124, 4.848], [2.739, 4.738, 5.346], [2.903, 8.185, 0.563], [9.674, 6.769, 0.838], [10.429, 1.436, 4.251], [9.914, 4.248, 4.843], [4.373, 5.231, 8.651], [7.28, 4.685, 4.699], [1.044, 1.452, 1.699], [9.927, 10.471, 9.034], [11.1, 6.251, 9.952], [4.443, 7.369, 9.888], [3.229, 7.231, 5.079], [1.793, 10.449, 0.762], [6.89, 6.126, 8.445], [9.334, 1.229, 1.686], [2.752, 5.828, 2.947], [2.294, 9.004, 6.931], [5.502, 9.337, 2.859], [8.365, 11.239, 3.938], [0.281, 0.523, 10.479], [8.927, 6.356, 5.977], [8.095, 2.507, 3.399], [2.115, 9.348, 9.608], [1.467, 4.281, 9.312], [8.577, 10.559, 6.724], [0.778, 6.575, 4.591], [8.54, 4.837, 10.288], [7.408, 5.438, 1.164], [7.531, 2.348, 5.921], [7.493, 9.809, 9.147], [5.327, 7.39, 1.098], [5.597, 2.815, 4.032], [0.371, 8.329, 0.107], [7.643, 7.987, 1.948], [9.532, 3.845, 7.994], [1.579, 3.05, 3.794], [1.253, 2.845, 6.441], [3.427, 5.656, 0.359], [2.367, 3.676, 1.372], [6.246, 3.616, 7.815], [7.96, 1.821, 8.519], [3.645, 10.923, 8.063], [3.504, 2.093, 5.311], [2.318, 6.654, 8.755], [3.558, 1.695, 2.724], [6.978, 9.482, 5.01], [4.494, 9.392, 5.456]], "P": [[3.832, 6.691, 8.643], [7.471, 4.453, 11.244]], "Si": [[8.786, 5.341, 4.726], [2.288, 10.1, 8.172], [0.891, 5.663, 8.811], [11.139, 6.802, 0.205], [1.448, 0.687, 0.315], [11.11, 0.246, 8.964], [8.793, 9.729, 8.133], [9.154, 1.262, 3.341], [4.053, 7.159, 0.203], [2.272, 3.172, 5.298], [2.117, 2.402, 2.434], [2.262, 6.053, 4.51], [4.712, 0.759, 8.573], [8.435, 6.592, 1.855], [9.377, 2.539, 8.895], [6.862, 2.172, 7.385], [6.806, 10.635, 10.371], [5.584, 9.951, 4.376], [1.764, 9.116, 11.18], [2.288, 5.295, 1.531], [8.592, 1.71, 0.35], [7.106, 3.096, 4.502], [6.229, 8.669, 1.583], [3.57, 8.321, 6.163], [8.494, 10.1, 5.111], [6.04, 4.866, 8.771], [4.473, 1.66, 4.085]], "Y": [[9.064, 6.041, 8.267], [10.5, 2.642, 6.016], [10.719, 7.6, 5.904], [3.142, 3.364, 10.26]]}}, "structure_relaxed_by_dft": {"cubic_cell_side_angstrom": 11.255, "positions_angstrom": {"O": [[5.424, 0.068, 9.805], [10.533, 1.59, 8.207], [7.529, 3.023, 0.562], [8.905, 6.139, 3.28], [9.348, 8.245, 7.853], [0.952, 10.956, 7.93], [2.706, 1.451, 10.986], [0.104, 6.044, 7.467], [6.328, 9.618, 0.31], [7.718, 0.472, 11.011], [5.781, 0.958, 7.324], [6.071, 4.464, 10.407], [0.864, 5.867, 1.058], [5.209, 0.248, 4.244], [9.554, 2.327, 10.472], [4.124, 2.203, 8.834], [4.303, 7.48, 7.427], [9.695, 9.12, 4.844], [2.741, 4.728, 5.35], [2.892, 8.144, 0.559], [9.64, 6.745, 0.814], [10.419, 1.417, 4.233], [9.893, 4.227, 4.817], [4.367, 5.223, 8.611], [7.273, 4.69, 4.693], [1.027, 1.436, 1.71], [9.87, 10.477, 9.063], [11.076, 6.226, 9.917], [4.454, 7.337, 9.875], [3.241, 7.208, 5.056], [1.791, 10.413, 0.775], [6.885, 6.121, 8.417], [9.308, 1.213, 1.674], [2.756, 5.799, 2.939], [2.262, 8.952, 6.906], [5.494, 9.314, 2.868], [8.331, 11.227, 3.94], [0.322, 0.536, 10.442], [8.941, 6.357, 5.961], [8.089, 2.513, 3.38], [2.121, 9.324, 9.585], [1.467, 4.264, 9.284], [8.57, 10.567, 6.723], [0.78, 6.56, 4.578], [8.531, 4.822, 10.264], [7.387, 5.423, 1.158], [7.528, 2.341, 5.899], [7.451, 9.783, 9.12], [5.314, 7.357, 1.122], [5.59, 2.82, 4.021], [0.358, 8.312, 0.085], [7.633, 7.982, 1.936], [9.508, 3.847, 7.969], [1.572, 3.038, 3.811], [1.246, 2.834, 6.453], [3.425, 5.618, 0.355], [2.327, 3.657, 1.371], [6.23, 3.603, 7.786], [7.943, 1.816, 8.502], [3.609, 10.896, 8.015], [3.508, 2.09, 5.32], [2.322, 6.644, 8.758], [3.545, 1.698, 2.729], [6.958, 9.469, 5.03], [4.468, 9.386, 5.45]], "P": [[3.831, 6.681, 8.63], [7.454, 4.446, 11.211]], "Si": [[8.784, 5.344, 4.713], [2.261, 10.057, 8.138], [0.9, 5.649, 8.78], [11.107, 6.783, 0.191], [1.467, 0.68, 0.331], [11.077, 0.248, 8.948], [8.767, 9.723, 8.131], [9.137, 1.255, 3.324], [4.051, 7.124, 0.213], [2.272, 3.164, 5.314], [2.097, 2.394, 2.442], [2.265, 6.033, 4.497], [4.681, 0.752, 8.529], [8.414, 6.582, 1.844], [9.359, 2.54, 8.873], [6.848, 2.159, 7.361], [6.759, 10.606, 10.344], [5.569, 9.934, 4.38], [1.761, 9.087, 11.156], [2.276, 5.273, 1.526], [8.561, 1.698, 0.341], [7.101, 3.102, 4.487], [6.207, 8.648, 1.586], [3.558, 8.297, 6.143], [8.472, 10.091, 5.116], [6.03, 4.859, 8.736], [4.467, 1.665, 4.085]], "Y": [[9.055, 6.041, 8.238], [10.476, 2.627, 5.997], [10.737, 7.622, 5.896], [3.132, 3.346, 10.235]]}}, "run_times": ["melt and quench on the learned potential PET-MAD-S 1.6 (with VASP's single points, to correct its pressure), 6 runs (98 to 101 atoms): 4,653 to 5,206 s each on 4 vCPUs (Intel Xeon).", "r²SCAN+rVV10 relaxation in VASP, 6 runs (98 to 101 atoms): 259 to 800 s each on 16 vCPUs (AMD EPYC, Intel Xeon).", "r²SCAN response to a field in VASP, 4 runs (99 to 101 atoms): 1,381 to 2,161 s each on 16 vCPUs (AMD EPYC).", "r²SCAN response to a field in VASP (again, by damped steps, as the Born charges had missed their sum rule), 2 runs (101 atoms): 1,352 to 3,385 s each on 16 vCPUs (AMD EPYC, Intel Xeon).", "r²SCAN+rVV10 force constants in VASP, 4 runs (99 to 101 atoms): 438 to 777 s each on 16 vCPUs (AMD EPYC, Intel Xeon).", "r²SCAN+rVV10 elastic constants in VASP, 6 runs (98 to 101 atoms): 753 to 1,340 s each on 16 vCPUs (AMD EPYC, Intel Xeon).", "HSE06 levels in VASP, 4 runs (99 to 101 atoms): 178 to 417 s each on 16 vCPUs (AMD EPYC, Intel Xeon).", "r²SCAN optical spectrum in VASP, 4 runs (99 to 101 atoms): 385 to 2,208 s each on 16 vCPUs (AMD EPYC, Intel Xeon)."]}